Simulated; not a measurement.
{"formula": "BaGaAlO4", "space_group": "C2", "property": "spin–orbit splittings at the band edges", "method": {"name": "r²SCAN with spin–orbit coupling", "program": "dft", "known_error": "In our tests on 11 semiconductors with no atom heavier than tellurium, r²SCAN's split-off energies were typically 5% under the measured ones (in Carrier and Wei, arXiv:cond-mat/0403409), while its gaps are usually too narrow, and its spin splittings have had only one test against measurement (Sakano et al., arXiv:1205.3005)."}, "notes": ["The bands, and so the gap, were made self-consistent with spin–orbit coupling, with no atom moved.", "The remaining notes are on the crystal's structure and ground state.", "The gap in r²SCAN is typically 20 to 30% too narrow, by our tests."], "caution": "The crystal's structure or ground state is in some doubt; see the notes after the results.", "values": {"r²SCAN_gap_without_the_coupling_eV": 4.3, "r²SCAN_gap_with_the_coupling_eV": 4.3, "valence_top_at": "Γ", "conduction_bottom_at": "Γ", "valence_spin_splitting_meV": 0, "valence_spin_splitting_coefficient_α_eV_Å": "under 0.05", "conduction_spin_splitting_meV": 0, "conduction_spin_splitting_coefficient_α_eV_Å": "under 0.05"}, "structure": {"cell": {"a": 9.174, "b": 5.258, "c": 8.92, "beta": 91.87}, "sites": [["Ba", "4c", 0.008, 0, 0.2401], ["Ga", "4c", 0.1655, 0.4706, 0.5552], ["Al", "4c", 0.1669, 0.5218, 0.9451], ["O", "2a", 0, 0.6474, 0], ["O", "2b", 0, 0.2889, 0.5], ["O", "4c", 0.1657, 0.5812, 0.7508], ["O", "4c", 0.1794, 0.7488, 0.4356], ["O", "4c", 0.1829, 0.1938, 0.9804]], "relaxed_in": "r²SCAN", "starting_structure": "a calculated one from the Materials Project"}, "ground_state": {"method": "r²SCAN", "program": "dft", "energy_above_hull_meV_per_atom": 14, "magnetic_order": "none"}, "notes_on_the_results": {"notes": ["Without the coupling, neither edge is a threefold level that lies clear of the other bands, so no split-off energy is given.", "Spins at the valence edge: the band's two branches lie within 1 meV of each other. Near Γ they have no splitting that is linear in k, or one with a coefficient under 0.05 eV Å. The fit gives about 0.021, which is too small to be resolved here.", "Spins at the conduction edge: the band's two branches lie within 1 meV of each other. Near Γ they have no splitting that is linear in k, or one with a coefficient under 0.05 eV Å. The fit gives about 0.019, which is too small to be resolved here.", "The remaining notes are on the crystal's structure and ground state.", "The crystal's relaxation moved far from the starting structure."]}, "run_times": {"this_property": ["r²SCAN+SOC single point with band energies (14 atoms, 50 k-points, with a search for the band edges over many further k-points): 36 s on 16 vCPUs (AMD EPYC)."]}}